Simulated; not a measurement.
{"material": "amorphous Ti₀.₉Al₀.₁O₁.₉₅ on 4H-SiC", "family": "amorphous insulators on GaN and silicon carbide", "design": {"channel": "4H-SiC", "host": "Ti", "guest": "Al", "share": 0.1, "nitrogen": 0}, "what": "one periodic stack of amorphous Ti₀.₉Al₀.₁O₁.₉₅ and 4H-SiC(0001), with two interfaces", "formula": "Al4Ti31C120H24O80Si120", "method": "Quenched from the melt with the learned potential PET-MAD, and partly relaxed in r²SCAN with the channel's inner planes held. The barriers use this stack's line-up, HSE06 edges for the channel, and dielectric-dependent PBE0 edges for the vibrating glass. The channel is two mirrored halves, whose backs are capped with hydrogen and face each other across a gap.", "check_against_measurements": {"summary": "Barriers for holes were compared with 18 photoemission values from three groups, mostly of simple oxides on GaN. A change of insulator within one group's values was 0.63 eV off, against 1.03 eV for predicting no change, but among the metal oxides alone it was hardly better than predicting no change. Barriers for electrons failed the same check (1.6 eV off, no better than no change), and oxynitrides, the interface's own dipole and the other properties are unchecked.", "properties": {"barrier for holes": {"bar": "missed, with an error in a change of 0.63 eV, where 0.5 was allowed and predicting no change gives 1.03", "least_change_taken_as_resolved": "0.65 eV"}}, "failed": {"barrier for electrons": "an error in a change of 1.63 eV, against a bar of 0.50 and 1.60 for predicting no change"}}, "known_limit": "Against 12 measured cases on GaN and SiC, ten of this method's conduction edges were within about 0.8 eV, as often high as low. MgO's was about 3 eV too low, and that of an oxide of Al and Ti 1.5 eV too high. So a change in the barrier for electrons between insulators was no better than predicting none.", "caveats": ["By our own rule, a cell is partly crystallised if its cations' strongest Bragg peak is over half a perfect crystal's. Glassy ones have 0.15 to 0.4 of it, and some lie between.", "The hybrid's gaps of these glasses can miss those of real films by about 2 eV either way. Silica's is 9.9 eV against a measured 8.9 (Afanas'ev and Stesmans, 2000), and MgO's barriers on GaN are 2.3 eV for holes and 0.1 for electrons, against a measured 1.2 and 2.8 (Supardan and colleagues, 2019)."], "why_null": "On GaN, this method put the conduction edge about 3 eV too low for MgO, and 1.5 eV too high for an oxide of Al and Ti, so it gives no barrier for electrons for insulators like those.", "quench_ps": 13.8, "partly_crystallised": false, "strongest_bragg_peak_of_the_cations": 0.312, "barriers_ev": {"electrons": null, "holes": 1.835}, "r2scan_gap_at_one_k_point_ev": 1.632, "largest_force_left_ev_angstrom": 0.117, "structure_from_learned_potential": {"lattice_angstrom": [[9.228, 5.328, 0.0], [-9.228, 5.328, 0.0], [0.0, 0.0, 44.988]], "sites_fractional": [["Si", 0.9979, 0.4999, 0.6074], ["Si", 0.1626, 0.8347, 0.6092], ["Si", 0.9967, 1.0, 0.6105], ["Si", 0.1663, 0.3379, 0.6108], ["Si", 0.3283, 0.6663, 0.607], ["Si", 0.3328, 0.164, 0.6104], ["Si", 0.5014, 0.5016, 0.6097], ["Si", 0.6584, 0.8314, 0.6102], ["Si", 0.493, 0.9945, 0.6098], ["Si", 0.6647, 0.3332, 0.608], ["Si", 0.8342, 0.67, 0.6105], ["Si", 0.831, 0.1728, 0.6104], ["C", 0.1623, 0.6682, 0.5944], ["C", 0.3303, 0.9982, 0.5951], ["C", 0.1654, 0.1681, 0.5974], ["C", 0.3338, 0.5007, 0.5952], ["C", 0.4961, 0.8327, 0.5944], ["C", 0.4972, 0.3326, 0.5956], ["C", 0.6677, 0.6693, 0.596], ["C", 0.8295, 0.0017, 0.5976], ["C", 0.6611, 0.1633, 0.5956], ["C", 0.8317, 0.5023, 0.5951], ["C", 0.9977, 0.8352, 0.5952], ["C", 0.9989, 0.3335, 0.5947], ["Si", 0.1657, 0.6672, 0.5528], ["Si", 0.3329, 0.9996, 0.5533], ["Si", 0.1664, 0.1669, 0.5542], ["Si", 0.3335, 0.4998, 0.5533], ["Si", 0.4996, 0.8335, 0.5529], ["Si", 0.4991, 0.333, 0.5535], ["Si", 0.6671, 0.6673, 0.5537], ["Si", 0.8327, 0.0004, 0.5542], ["Si", 0.6655, 0.1656, 0.5535], ["Si", 0.8331, 0.5009, 0.5532], ["Si", 0.9995, 0.8336, 0.5534], ["Si", 0.9998, 0.333, 0.5532], ["C", 0.1667, 0.5, 0.5393], ["C", 0.3333, 0.8333, 0.5393], ["C", 0.1667, 1.0, 0.5393], ["C", 0.3333, 0.3333, 0.5393], ["C", 0.5, 0.6667, 0.5393], ["C", 0.5, 0.1667, 0.5393], ["C", 0.6667, 0.5, 0.5393], ["C", 0.8333, 0.8333, 0.5393], ["C", 0.6667, 1.0, 0.5393], ["C", 0.8333, 0.3333, 0.5393], ["C", 0.0, 0.6667, 0.5393], ["C", 0.0, 0.1667, 0.5393], ["Si", 0.1667, 0.5, 0.4972], ["Si", 0.3333, 0.8333, 0.4972], ["Si", 0.1667, 1.0, 0.4972], ["Si", 0.3333, 0.3333, 0.4972], ["Si", 0.5, 0.6667, 0.4972], ["Si", 0.5, 0.1667, 0.4972], ["Si", 0.6667, 0.5, 0.4972], ["Si", 0.8333, 0.8333, 0.4972], ["Si", 0.6667, 1.0, 0.4972], ["Si", 0.8333, 0.3333, 0.4972], ["Si", 0.0, 0.6667, 0.4972], ["Si", 0.0, 0.1667, 0.4972], ["C", 0.1667, 0.6667, 0.4832], ["C", 0.3333, 0.0, 0.4832], ["C", 0.1667, 0.1667, 0.4832], ["C", 0.3333, 0.5, 0.4832], ["C", 0.5, 0.8333, 0.4832], ["C", 0.5, 0.3333, 0.4832], ["C", 0.6667, 0.6667, 0.4832], ["C", 0.8333, 0.0, 0.4832], ["C", 0.6667, 0.1667, 0.4832], ["C", 0.8333, 0.5, 0.4832], ["C", 0.0, 0.8333, 0.4832], ["C", 0.0, 0.3333, 0.4832], ["Si", 0.1667, 0.6667, 0.4412], ["Si", 0.3333, 0.0, 0.4412], ["Si", 0.1667, 0.1667, 0.4412], ["Si", 0.3333, 0.5, 0.4412], ["Si", 0.5, 0.8333, 0.4412], ["Si", 0.5, 0.3333, 0.4412], ["Si", 0.6667, 0.6667, 0.4412], ["Si", 0.8333, 0.0, 0.4412], ["Si", 0.6667, 0.1667, 0.4412], ["Si", 0.8333, 0.5, 0.4412], ["Si", 0.0, 0.8333, 0.4412], ["Si", 0.0, 0.3333, 0.4412], ["C", 1.0, 0.5, 0.4274], ["C", 0.1667, 0.8333, 0.4274], ["C", 0.0, 0.0, 0.4274], ["C", 0.1667, 0.3333, 0.4274], ["C", 0.3333, 0.6667, 0.4274], ["C", 0.3333, 0.1667, 0.4274], ["C", 0.5, 0.5, 0.4274], ["C", 0.6667, 0.8333, 0.4274], ["C", 0.5, 1.0, 0.4274], ["C", 0.6667, 0.3333, 0.4274], ["C", 0.8333, 0.6667, 0.4274], ["C", 0.8333, 0.1667, 0.4274], ["Si", 1.0, 0.5, 0.3853], ["Si", 0.1667, 0.8333, 0.3853], ["Si", 0.0, 0.0, 0.3853], ["Si", 0.1667, 0.3333, 0.3853], ["Si", 0.3333, 0.6667, 0.3853], ["Si", 0.3333, 0.1667, 0.3853], ["Si", 0.5, 0.5, 0.3853], ["Si", 0.6667, 0.8333, 0.3853], ["Si", 0.5, 1.0, 0.3853], ["Si", 0.6667, 0.3333, 0.3853], ["Si", 0.8333, 0.6667, 0.3853], ["Si", 0.8333, 0.1667, 0.3853], ["C", 0.1667, 0.6667, 0.3713], ["C", 0.3333, 0.0, 0.3713], ["C", 0.1667, 0.1667, 0.3713], ["C", 0.3333, 0.5, 0.3713], ["C", 0.5, 0.8333, 0.3713], ["C", 0.5, 0.3333, 0.3713], ["C", 0.6667, 0.6667, 0.3713], ["C", 0.8333, 0.0, 0.3713], ["C", 0.6667, 0.1667, 0.3713], ["C", 0.8333, 0.5, 0.3713], ["C", 0.0, 0.8333, 0.3713], ["C", 0.0, 0.3333, 0.3713], ["H", 0.1667, 0.6667, 0.3475], ["H", 0.3333, 0.0, 0.3475], ["H", 0.1667, 0.1667, 0.3475], ["H", 0.3333, 0.5, 0.3475], ["H", 0.5, 0.8333, 0.3475], ["H", 0.5, 0.3333, 0.3475], ["H", 0.6667, 0.6667, 0.3475], ["H", 0.8333, 0.0, 0.3475], ["H", 0.6667, 0.1667, 0.3475], ["H", 0.8333, 0.5, 0.3475], ["H", 0.0, 0.8333, 0.3475], ["H", 0.0, 0.3333, 0.3475], ["Si", 0.0008, 0.5039, 0.0011], ["Si", 0.1658, 0.8368, 0.9984], ["Si", 0.9978, 0.0037, 0.9972], ["Si", 0.1645, 0.3363, 0.0015], ["Si", 0.3349, 0.6721, 0.0009], ["Si", 0.3381, 0.1731, 0.9985], ["Si", 0.5016, 0.5019, 0.9996], ["Si", 0.6668, 0.8326, 0.0014], ["Si", 0.5043, 0.0051, 0.0007], ["Si", 0.6689, 0.338, 0.0009], ["Si", 0.8326, 0.6682, 0.0001], ["Si", 0.8353, 0.1733, 0.0008], ["C", 0.1674, 0.671, 0.0139], ["C", 0.3342, 0.0033, 0.0127], ["C", 0.1671, 0.1679, 0.0125], ["C", 0.3349, 0.5031, 0.0135], ["C", 0.5018, 0.8369, 0.0145], ["C", 0.5016, 0.3368, 0.0142], ["C", 0.6665, 0.6664, 0.0149], ["C", 0.8336, 0.0037, 0.0133], ["C", 0.6688, 0.1716, 0.0149], ["C", 0.8348, 0.5039, 0.0145], ["C", 0.9991, 0.8375, 0.0127], ["C", 0.0, 0.3374, 0.0155], ["Si", 0.1667, 0.6676, 0.0559], ["Si", 0.3332, 0.0007, 0.0553], ["Si", 0.1665, 0.1661, 0.0552], ["Si", 0.3339, 0.5005, 0.0558], ["Si", 0.5003, 0.834, 0.0562], ["Si", 0.5001, 0.3338, 0.0559], ["Si", 0.6666, 0.6661, 0.0563], ["Si", 0.8338, 0.0007, 0.0556], ["Si", 0.6671, 0.1676, 0.0563], ["Si", 0.8335, 0.5007, 0.0562], ["Si", 0.9998, 0.8344, 0.0552], ["Si", 0.9997, 0.334, 0.0566], ["C", 0.1667, 0.5, 0.0698], ["C", 0.3333, 0.8333, 0.0698], ["C", 0.1667, 1.0, 0.0698], ["C", 0.3333, 0.3333, 0.0698], ["C", 0.5, 0.6667, 0.0698], ["C", 0.5, 0.1667, 0.0698], ["C", 0.6667, 0.5, 0.0698], ["C", 0.8333, 0.8333, 0.0698], ["C", 0.6667, 1.0, 0.0698], ["C", 0.8333, 0.3333, 0.0698], ["C", 0.0, 0.6667, 0.0698], ["C", 0.0, 0.1667, 0.0698], ["Si", 0.1667, 0.5, 0.1119], ["Si", 0.3333, 0.8333, 0.1119], ["Si", 0.1667, 1.0, 0.1119], ["Si", 0.3333, 0.3333, 0.1119], ["Si", 0.5, 0.6667, 0.1119], ["Si", 0.5, 0.1667, 0.1119], ["Si", 0.6667, 0.5, 0.1119], ["Si", 0.8333, 0.8333, 0.1119], ["Si", 0.6667, 1.0, 0.1119], ["Si", 0.8333, 0.3333, 0.1119], ["Si", 0.0, 0.6667, 0.1119], ["Si", 0.0, 0.1667, 0.1119], ["C", 0.1667, 0.6667, 0.126], ["C", 0.3333, 0.0, 0.126], ["C", 0.1667, 0.1667, 0.126], ["C", 0.3333, 0.5, 0.126], ["C", 0.5, 0.8333, 0.126], ["C", 0.5, 0.3333, 0.126], ["C", 0.6667, 0.6667, 0.126], ["C", 0.8333, 0.0, 0.126], ["C", 0.6667, 0.1667, 0.126], ["C", 0.8333, 0.5, 0.126], ["C", 0.0, 0.8333, 0.126], ["C", 0.0, 0.3333, 0.126], ["Si", 0.1667, 0.6667, 0.1679], ["Si", 0.3333, 0.0, 0.1679], ["Si", 0.1667, 0.1667, 0.1679], ["Si", 0.3333, 0.5, 0.1679], ["Si", 0.5, 0.8333, 0.1679], ["Si", 0.5, 0.3333, 0.1679], ["Si", 0.6667, 0.6667, 0.1679], ["Si", 0.8333, 0.0, 0.1679], ["Si", 0.6667, 0.1667, 0.1679], ["Si", 0.8333, 0.5, 0.1679], ["Si", 0.0, 0.8333, 0.1679], ["Si", 0.0, 0.3333, 0.1679], ["C", 1.0, 0.5, 0.1818], ["C", 0.1667, 0.8333, 0.1818], ["C", 0.0, 0.0, 0.1818], ["C", 0.1667, 0.3333, 0.1818], ["C", 0.3333, 0.6667, 0.1818], ["C", 0.3333, 0.1667, 0.1818], ["C", 0.5, 0.5, 0.1818], ["C", 0.6667, 0.8333, 0.1818], ["C", 0.5, 1.0, 0.1818], ["C", 0.6667, 0.3333, 0.1818], ["C", 0.8333, 0.6667, 0.1818], ["C", 0.8333, 0.1667, 0.1818], ["Si", 1.0, 0.5, 0.2239], ["Si", 0.1667, 0.8333, 0.2239], ["Si", 0.0, 0.0, 0.2239], ["Si", 0.1667, 0.3333, 0.2239], ["Si", 0.3333, 0.6667, 0.2239], ["Si", 0.3333, 0.1667, 0.2239], ["Si", 0.5, 0.5, 0.2239], ["Si", 0.6667, 0.8333, 0.2239], ["Si", 0.5, 1.0, 0.2239], ["Si", 0.6667, 0.3333, 0.2239], ["Si", 0.8333, 0.6667, 0.2239], ["Si", 0.8333, 0.1667, 0.2239], ["C", 0.1667, 0.6667, 0.2379], ["C", 0.3333, 0.0, 0.2379], ["C", 0.1667, 0.1667, 0.2379], ["C", 0.3333, 0.5, 0.2379], ["C", 0.5, 0.8333, 0.2379], ["C", 0.5, 0.3333, 0.2379], ["C", 0.6667, 0.6667, 0.2379], ["C", 0.8333, 0.0, 0.2379], ["C", 0.6667, 0.1667, 0.2379], ["C", 0.8333, 0.5, 0.2379], ["C", 0.0, 0.8333, 0.2379], ["C", 0.0, 0.3333, 0.2379], ["H", 0.1667, 0.6667, 0.2617], ["H", 0.3333, 0.0, 0.2617], ["H", 0.1667, 0.1667, 0.2617], ["H", 0.3333, 0.5, 0.2617], ["H", 0.5, 0.8333, 0.2617], ["H", 0.5, 0.3333, 0.2617], ["H", 0.6667, 0.6667, 0.2617], ["H", 0.8333, 0.0, 0.2617], ["H", 0.6667, 0.1667, 0.2617], ["H", 0.8333, 0.5, 0.2617], ["H", 0.0, 0.8333, 0.2617], ["H", 0.0, 0.3333, 0.2617], ["O", 0.4813, 0.7146, 0.8051], ["Ti", 0.6581, 0.6779, 0.9383], ["O", 0.7973, 0.8225, 0.9146], ["O", 0.7108, 0.4231, 0.6949], ["Ti", 0.6644, 0.3952, 0.839], ["O", 0.1014, 0.9587, 0.9111], ["O", 0.3591, 0.1981, 0.9625], ["Ti", 0.2621, 0.2966, 0.7215], ["O", 0.6238, 0.8208, 0.6459], ["O", 0.0664, 0.5124, 0.6962], ["O", 0.5333, 0.2294, 0.8575], ["O", 0.3946, 0.7432, 0.7495], ["Al", 0.1397, 0.8254, 0.9247], ["O", 0.3423, 0.6872, 0.9649], ["Ti", 0.4775, 0.3232, 0.9325], ["O", 0.6815, 0.319, 0.8021], ["O", 0.2833, 0.8041, 0.9108], ["Ti", 0.7587, 0.4752, 0.7701], ["O", 0.7709, 0.0076, 0.8098], ["O", 0.3102, 0.6644, 0.6431], ["O", 0.3394, 0.6034, 0.6925], ["O", 0.8413, 0.1935, 0.9642], ["Ti", 0.5846, 0.9022, 0.8213], ["Ti", 0.9513, 0.2189, 0.8718], ["O", 0.5024, 0.9995, 0.8051], ["O", 0.05, 0.4373, 0.8728], ["O", 0.2052, 0.5015, 0.9189], ["Ti", 0.2437, 0.3996, 0.8856], ["O", 0.6815, 0.3416, 0.644], ["O", 0.9079, 0.2107, 0.7578], ["O", 0.5744, 0.3186, 0.7529], ["Ti", 0.6707, 0.8686, 0.8843], ["O", 0.5812, 0.9006, 0.7017], ["O", 0.357, 0.3395, 0.9081], ["O", 0.733, 0.6289, 0.7592], ["O", 0.8515, 0.4271, 0.7451], ["Ti", 0.6405, 0.2555, 0.7207], ["O", 0.6302, 0.7623, 0.8522], ["O", 0.0164, 0.2184, 0.9129], ["O", 0.7041, 0.8939, 0.7532], ["O", 0.0025, 0.4946, 0.6443], ["Al", 0.1754, 0.5098, 0.6647], ["O", 0.9858, 0.0088, 0.9607], ["O", 0.9905, 0.6507, 0.9116], ["O", 0.8532, 0.686, 0.6474], ["O", 0.3695, 0.5396, 0.8644], ["O", 0.1382, 0.8335, 0.7654], ["Ti", 0.9705, 0.0051, 0.9192], ["Ti", 0.4787, 0.8098, 0.6707], ["O", 0.3118, 0.4104, 0.7547], ["Ti", 0.0913, 0.7108, 0.8014], ["O", 0.3707, 0.1791, 0.7969], ["Ti", 0.023, 0.3597, 0.9398], ["Ti", 0.3472, 0.6916, 0.9252], ["O", 0.1695, 0.3614, 0.6465], ["O", 0.1758, 0.9838, 0.6958], ["O", 0.1946, 0.6192, 0.8008], ["O", 0.0972, 0.7278, 0.8429], ["Ti", 0.8306, 0.5082, 0.9352], ["O", 0.8309, 0.2049, 0.6462], ["Ti", 0.002, 0.8469, 0.669], ["Al", 0.5579, 0.9115, 0.7399], ["O", 0.5301, 0.0213, 0.9649], ["Ti", 0.3098, 0.5798, 0.7783], ["O", 0.6652, 0.8068, 0.9657], ["Ti", 0.764, 0.7694, 0.7343], ["Ti", 0.2481, 0.6627, 0.7171], ["O", 0.1546, 0.8437, 0.6462], ["Ti", 0.8904, 0.0571, 0.7769], ["Ti", 0.0995, 0.9357, 0.738], ["O", 0.5104, 0.5029, 0.9627], ["O", 0.9469, 0.9331, 0.7568], ["O", 0.3088, 0.8293, 0.6952], ["O", 0.0962, 0.2868, 0.7108], ["O", 0.9929, 0.5005, 0.9644], ["O", 0.5716, 0.0807, 0.7492], ["O", 0.4215, 0.3665, 0.6985], ["O", 0.9905, 0.9829, 0.6473], ["O", 0.5197, 0.5076, 0.6455], ["Ti", 0.009, 0.5855, 0.8712], ["O", 0.0759, 0.1583, 0.795], ["O", 0.5884, 0.5022, 0.8309], ["Ti", 0.5219, 0.1593, 0.784], ["O", 0.1252, 0.253, 0.8593], ["O", 0.824, 0.5021, 0.8625], ["O", 0.1589, 0.8361, 0.9629], ["O", 0.5289, 0.7191, 0.9134], ["O", 0.6741, 0.3412, 0.9642], ["Ti", 0.8311, 0.3552, 0.6673], ["Ti", 0.6661, 0.1581, 0.9399], ["O", 0.8201, 0.6536, 0.9634], ["O", 0.4861, 0.1376, 0.6977], ["O", 0.5453, 0.1997, 0.9152], ["O", 0.7788, 0.2172, 0.8604], ["O", 0.9055, 0.5851, 0.7981], ["O", 0.1402, 0.3398, 0.9659], ["O", 0.3417, 0.1445, 0.6461], ["O", 0.6428, 0.6598, 0.7038], ["O", 0.2216, 0.1389, 0.7459], ["O", 0.6673, 0.5053, 0.9199], ["Al", 0.4799, 0.5837, 0.8319], ["O", 0.6688, 0.0438, 0.9111], ["Ti", 0.34, 0.0151, 0.6744], ["Ti", 0.6045, 0.1279, 0.8769], ["Ti", 0.9862, 0.3587, 0.7295], ["O", 0.4698, 0.9672, 0.6467], ["O", 0.8655, 0.0158, 0.8787], ["O", 0.3295, 0.4464, 0.807], ["O", 0.8444, 0.352, 0.9215], ["Ti", 0.2639, 0.2655, 0.7866], ["O", 0.9323, 0.8072, 0.7096], ["Ti", 0.5898, 0.4964, 0.6822], ["O", 0.5536, 0.9423, 0.862], ["O", 0.807, 0.2529, 0.7031], ["O", 0.1458, 0.5189, 0.749]]}, "structure_after_r2scan": {"lattice_angstrom": [[9.228, 5.328, 0.0], [-9.228, 5.328, 0.0], [0.0, 0.0, 44.988]], "sites_fractional": [["Si", 0.9993, 0.4983, 0.6074], ["Si", 0.1646, 0.8333, 0.6084], ["Si", 0.9981, 0.9986, 0.6102], ["Si", 0.1675, 0.3352, 0.6101], ["Si", 0.3294, 0.6644, 0.6064], ["Si", 0.3354, 0.1622, 0.6103], ["Si", 0.5027, 0.4993, 0.6096], ["Si", 0.6598, 0.829, 0.6096], ["Si", 0.494, 0.992, 0.6095], ["Si", 0.6669, 0.3342, 0.6089], ["Si", 0.8363, 0.6686, 0.6098], ["Si", 0.8318, 0.1713, 0.6096], ["C", 0.1633, 0.6665, 0.5943], ["C", 0.332, 0.9968, 0.5948], ["C", 0.1673, 0.166, 0.5974], ["C", 0.3352, 0.499, 0.5951], ["C", 0.4974, 0.831, 0.5941], ["C", 0.4989, 0.3311, 0.5957], ["C", 0.6687, 0.6672, 0.5959], ["C", 0.8307, 0.0003, 0.5975], ["C", 0.6615, 0.1633, 0.596], ["C", 0.8335, 0.5009, 0.5951], ["C", 0.9995, 0.8344, 0.5948], ["C", 0.0001, 0.3321, 0.5944], ["Si", 0.1657, 0.6668, 0.5526], ["Si", 0.3332, 0.9994, 0.5531], ["Si", 0.1668, 0.1666, 0.5541], ["Si", 0.334, 0.4995, 0.5533], ["Si", 0.4997, 0.8332, 0.5528], ["Si", 0.4995, 0.3326, 0.5535], ["Si", 0.6672, 0.6669, 0.5536], ["Si", 0.8329, 0.0001, 0.5541], ["Si", 0.6652, 0.1657, 0.5536], ["Si", 0.8333, 0.5005, 0.5532], ["Si", 0.9998, 0.8335, 0.5532], ["Si", 0.0, 0.3328, 0.5531], ["C", 0.1667, 0.5, 0.5393], ["C", 0.3333, 0.8333, 0.5393], ["C", 0.1667, 1.0, 0.5393], ["C", 0.3333, 0.3333, 0.5393], ["C", 0.5, 0.6667, 0.5393], ["C", 0.5, 0.1667, 0.5393], ["C", 0.6667, 0.5, 0.5393], ["C", 0.8333, 0.8333, 0.5393], ["C", 0.6667, 1.0, 0.5393], ["C", 0.8333, 0.3333, 0.5393], ["C", 0.0, 0.6667, 0.5393], ["C", 0.0, 0.1667, 0.5393], ["Si", 0.1667, 0.5, 0.4972], ["Si", 0.3333, 0.8333, 0.4972], ["Si", 0.1667, 1.0, 0.4972], ["Si", 0.3333, 0.3333, 0.4972], ["Si", 0.5, 0.6667, 0.4972], ["Si", 0.5, 0.1667, 0.4972], ["Si", 0.6667, 0.5, 0.4972], ["Si", 0.8333, 0.8333, 0.4972], ["Si", 0.6667, 1.0, 0.4972], ["Si", 0.8333, 0.3333, 0.4972], ["Si", 0.0, 0.6667, 0.4972], ["Si", 0.0, 0.1667, 0.4972], ["C", 0.1667, 0.6667, 0.4832], ["C", 0.3333, 0.0, 0.4832], ["C", 0.1667, 0.1667, 0.4832], ["C", 0.3333, 0.5, 0.4832], ["C", 0.5, 0.8333, 0.4832], ["C", 0.5, 0.3333, 0.4832], ["C", 0.6667, 0.6667, 0.4832], ["C", 0.8333, 0.0, 0.4832], ["C", 0.6667, 0.1667, 0.4832], ["C", 0.8333, 0.5, 0.4832], ["C", 0.0, 0.8333, 0.4832], ["C", 0.0, 0.3333, 0.4832], ["Si", 0.1667, 0.6667, 0.4412], ["Si", 0.3333, 0.0, 0.4412], ["Si", 0.1667, 0.1667, 0.4412], ["Si", 0.3333, 0.5, 0.4412], ["Si", 0.5, 0.8333, 0.4412], ["Si", 0.5, 0.3333, 0.4412], ["Si", 0.6667, 0.6667, 0.4412], ["Si", 0.8333, 0.0, 0.4412], ["Si", 0.6667, 0.1667, 0.4412], ["Si", 0.8333, 0.5, 0.4412], ["Si", 0.0, 0.8333, 0.4412], ["Si", 0.0, 0.3333, 0.4412], ["C", 1.0, 0.5, 0.4274], ["C", 0.1667, 0.8333, 0.4274], ["C", 0.0, 0.0, 0.4274], ["C", 0.1667, 0.3333, 0.4274], ["C", 0.3333, 0.6667, 0.4274], ["C", 0.3333, 0.1667, 0.4274], ["C", 0.5, 0.5, 0.4274], ["C", 0.6667, 0.8333, 0.4274], ["C", 0.5, 1.0, 0.4274], ["C", 0.6667, 0.3333, 0.4274], ["C", 0.8333, 0.6667, 0.4274], ["C", 0.8333, 0.1667, 0.4274], ["Si", 1.0, 0.5, 0.3853], ["Si", 0.1667, 0.8333, 0.3853], ["Si", 0.0, 0.0, 0.3853], ["Si", 0.1667, 0.3333, 0.3853], ["Si", 0.3333, 0.6667, 0.3853], ["Si", 0.3333, 0.1667, 0.3853], ["Si", 0.5, 0.5, 0.3853], ["Si", 0.6667, 0.8333, 0.3853], ["Si", 0.5, 1.0, 0.3853], ["Si", 0.6667, 0.3333, 0.3853], ["Si", 0.8333, 0.6667, 0.3853], ["Si", 0.8333, 0.1667, 0.3853], ["C", 0.1667, 0.6667, 0.3713], ["C", 0.3333, 0.0, 0.3713], ["C", 0.1667, 0.1667, 0.3713], ["C", 0.3333, 0.5, 0.3713], ["C", 0.5, 0.8333, 0.3713], ["C", 0.5, 0.3333, 0.3713], ["C", 0.6667, 0.6667, 0.3713], ["C", 0.8333, 0.0, 0.3713], ["C", 0.6667, 0.1667, 0.3713], ["C", 0.8333, 0.5, 0.3713], ["C", 0.0, 0.8333, 0.3713], ["C", 0.0, 0.3333, 0.3713], ["H", 0.1667, 0.6667, 0.3475], ["H", 0.3333, 0.0, 0.3475], ["H", 0.1667, 0.1667, 0.3475], ["H", 0.3333, 0.5, 0.3475], ["H", 0.5, 0.8333, 0.3475], ["H", 0.5, 0.3333, 0.3475], ["H", 0.6667, 0.6667, 0.3475], ["H", 0.8333, 0.0, 0.3475], ["H", 0.6667, 0.1667, 0.3475], ["H", 0.8333, 0.5, 0.3475], ["H", 0.0, 0.8333, 0.3475], ["H", 0.0, 0.3333, 0.3475], ["Si", 0.0008, 0.5012, 0.0009], ["Si", 0.1657, 0.8338, 0.9982], ["Si", 0.9978, 0.0004, 0.9974], ["Si", 0.1642, 0.3337, 0.0014], ["Si", 0.3343, 0.6691, 0.0008], ["Si", 0.3376, 0.1702, 0.9986], ["Si", 0.5008, 0.4988, 0.9998], ["Si", 0.6663, 0.8296, 0.0011], ["Si", 0.5037, 0.0023, 0.0005], ["Si", 0.6682, 0.3347, 0.0008], ["Si", 0.8328, 0.6656, 0.0002], ["Si", 0.8349, 0.17, 0.0008], ["C", 0.1672, 0.6685, 0.0137], ["C", 0.3338, 0.0007, 0.0125], ["C", 0.1669, 0.1658, 0.0123], ["C", 0.3343, 0.5006, 0.0134], ["C", 0.5015, 0.8343, 0.0142], ["C", 0.5013, 0.3342, 0.0141], ["C", 0.6665, 0.6641, 0.0147], ["C", 0.8332, 0.0008, 0.0131], ["C", 0.6684, 0.1689, 0.0147], ["C", 0.8346, 0.5011, 0.0143], ["C", 0.9994, 0.8349, 0.0126], ["C", 0.9998, 0.3349, 0.0153], ["Si", 0.1666, 0.6671, 0.0558], ["Si", 0.3331, 0.0001, 0.0552], ["Si", 0.1665, 0.1657, 0.0552], ["Si", 0.3337, 0.5001, 0.0558], ["Si", 0.5002, 0.8336, 0.0561], ["Si", 0.5002, 0.3334, 0.0559], ["Si", 0.6666, 0.6657, 0.0562], ["Si", 0.8335, 0.0001, 0.0556], ["Si", 0.667, 0.1672, 0.0563], ["Si", 0.8334, 0.5002, 0.0561], ["Si", 0.9998, 0.8339, 0.0552], ["Si", 0.9996, 0.3336, 0.0565], ["C", 0.1667, 0.5, 0.0698], ["C", 0.3333, 0.8333, 0.0698], ["C", 0.1667, 1.0, 0.0698], ["C", 0.3333, 0.3333, 0.0698], ["C", 0.5, 0.6667, 0.0698], ["C", 0.5, 0.1667, 0.0698], ["C", 0.6667, 0.5, 0.0698], ["C", 0.8333, 0.8333, 0.0698], ["C", 0.6667, 1.0, 0.0698], ["C", 0.8333, 0.3333, 0.0698], ["C", 0.0, 0.6667, 0.0698], ["C", 0.0, 0.1667, 0.0698], ["Si", 0.1667, 0.5, 0.1119], ["Si", 0.3333, 0.8333, 0.1119], ["Si", 0.1667, 1.0, 0.1119], ["Si", 0.3333, 0.3333, 0.1119], ["Si", 0.5, 0.6667, 0.1119], ["Si", 0.5, 0.1667, 0.1119], ["Si", 0.6667, 0.5, 0.1119], ["Si", 0.8333, 0.8333, 0.1119], ["Si", 0.6667, 1.0, 0.1119], ["Si", 0.8333, 0.3333, 0.1119], ["Si", 0.0, 0.6667, 0.1119], ["Si", 0.0, 0.1667, 0.1119], ["C", 0.1667, 0.6667, 0.126], ["C", 0.3333, 0.0, 0.126], ["C", 0.1667, 0.1667, 0.126], ["C", 0.3333, 0.5, 0.126], ["C", 0.5, 0.8333, 0.126], ["C", 0.5, 0.3333, 0.126], ["C", 0.6667, 0.6667, 0.126], ["C", 0.8333, 0.0, 0.126], ["C", 0.6667, 0.1667, 0.126], ["C", 0.8333, 0.5, 0.126], ["C", 0.0, 0.8333, 0.126], ["C", 0.0, 0.3333, 0.126], ["Si", 0.1667, 0.6667, 0.1679], ["Si", 0.3333, 0.0, 0.1679], ["Si", 0.1667, 0.1667, 0.1679], ["Si", 0.3333, 0.5, 0.1679], ["Si", 0.5, 0.8333, 0.1679], ["Si", 0.5, 0.3333, 0.1679], ["Si", 0.6667, 0.6667, 0.1679], ["Si", 0.8333, 0.0, 0.1679], ["Si", 0.6667, 0.1667, 0.1679], ["Si", 0.8333, 0.5, 0.1679], ["Si", 0.0, 0.8333, 0.1679], ["Si", 0.0, 0.3333, 0.1679], ["C", 1.0, 0.5, 0.1818], ["C", 0.1667, 0.8333, 0.1818], ["C", 0.0, 0.0, 0.1818], ["C", 0.1667, 0.3333, 0.1818], ["C", 0.3333, 0.6667, 0.1818], ["C", 0.3333, 0.1667, 0.1818], ["C", 0.5, 0.5, 0.1818], ["C", 0.6667, 0.8333, 0.1818], ["C", 0.5, 1.0, 0.1818], ["C", 0.6667, 0.3333, 0.1818], ["C", 0.8333, 0.6667, 0.1818], ["C", 0.8333, 0.1667, 0.1818], ["Si", 1.0, 0.5, 0.2239], ["Si", 0.1667, 0.8333, 0.2239], ["Si", 0.0, 0.0, 0.2239], ["Si", 0.1667, 0.3333, 0.2239], ["Si", 0.3333, 0.6667, 0.2239], ["Si", 0.3333, 0.1667, 0.2239], ["Si", 0.5, 0.5, 0.2239], ["Si", 0.6667, 0.8333, 0.2239], ["Si", 0.5, 1.0, 0.2239], ["Si", 0.6667, 0.3333, 0.2239], ["Si", 0.8333, 0.6667, 0.2239], ["Si", 0.8333, 0.1667, 0.2239], ["C", 0.1667, 0.6667, 0.2379], ["C", 0.3333, 0.0, 0.2379], ["C", 0.1667, 0.1667, 0.2379], ["C", 0.3333, 0.5, 0.2379], ["C", 0.5, 0.8333, 0.2379], ["C", 0.5, 0.3333, 0.2379], ["C", 0.6667, 0.6667, 0.2379], ["C", 0.8333, 0.0, 0.2379], ["C", 0.6667, 0.1667, 0.2379], ["C", 0.8333, 0.5, 0.2379], ["C", 0.0, 0.8333, 0.2379], ["C", 0.0, 0.3333, 0.2379], ["H", 0.1667, 0.6667, 0.2617], ["H", 0.3333, 0.0, 0.2617], ["H", 0.1667, 0.1667, 0.2617], ["H", 0.3333, 0.5, 0.2617], ["H", 0.5, 0.8333, 0.2617], ["H", 0.5, 0.3333, 0.2617], ["H", 0.6667, 0.6667, 0.2617], ["H", 0.8333, 0.0, 0.2617], ["H", 0.6667, 0.1667, 0.2617], ["H", 0.8333, 0.5, 0.2617], ["H", 0.0, 0.8333, 0.2617], ["H", 0.0, 0.3333, 0.2617], ["O", 0.4924, 0.6877, 0.8036], ["Ti", 0.6578, 0.6684, 0.9393], ["O", 0.7985, 0.81, 0.9145], ["O", 0.723, 0.3988, 0.6968], ["Ti", 0.6631, 0.3643, 0.8392], ["O", 0.1012, 0.9483, 0.9106], ["O", 0.3587, 0.1918, 0.9624], ["Ti", 0.2724, 0.2552, 0.7198], ["O", 0.6259, 0.8139, 0.6454], ["O", 0.0689, 0.4866, 0.696], ["O", 0.5273, 0.2009, 0.8571], ["O", 0.4027, 0.717, 0.7484], ["Al", 0.1412, 0.8158, 0.9246], ["O", 0.341, 0.6788, 0.9645], ["Ti", 0.4794, 0.3151, 0.9329], ["O", 0.6914, 0.2906, 0.8028], ["O", 0.2872, 0.7974, 0.9106], ["Ti", 0.7717, 0.4427, 0.7701], ["O", 0.7745, 0.9754, 0.8076], ["O", 0.3106, 0.6607, 0.6425], ["O", 0.3456, 0.5978, 0.691], ["O", 0.8413, 0.1893, 0.964], ["Ti", 0.5912, 0.8722, 0.8206], ["Ti", 0.9499, 0.2037, 0.8724], ["O", 0.5071, 0.968, 0.8044], ["O", 0.0455, 0.4191, 0.8724], ["O", 0.2043, 0.4937, 0.9176], ["Ti", 0.2442, 0.3873, 0.8852], ["O", 0.6863, 0.3528, 0.6453], ["O", 0.9186, 0.1699, 0.7545], ["O", 0.5856, 0.2879, 0.753], ["Ti", 0.6731, 0.8456, 0.8835], ["O", 0.5808, 0.8849, 0.701], ["O", 0.3579, 0.3303, 0.9081], ["O", 0.7472, 0.5939, 0.7569], ["O", 0.8628, 0.3881, 0.7463], ["Ti", 0.6531, 0.2247, 0.721], ["O", 0.6359, 0.7365, 0.8518], ["O", 0.0123, 0.2061, 0.9132], ["O", 0.716, 0.8597, 0.7504], ["O", 0.0064, 0.4937, 0.6444], ["Al", 0.18, 0.5045, 0.6637], ["O", 0.9857, 0.0015, 0.9607], ["O", 0.9925, 0.6423, 0.9111], ["O", 0.8602, 0.6845, 0.6467], ["O", 0.3696, 0.5184, 0.8621], ["O", 0.1532, 0.801, 0.763], ["Ti", 0.9697, 0.9929, 0.9196], ["Ti", 0.4809, 0.7992, 0.6696], ["O", 0.3205, 0.3731, 0.7527], ["Ti", 0.1053, 0.6876, 0.8008], ["O", 0.3832, 0.1545, 0.7969], ["Ti", 0.0218, 0.3514, 0.9398], ["Ti", 0.348, 0.6819, 0.9251], ["O", 0.1697, 0.3553, 0.6458], ["O", 0.1853, 0.993, 0.695], ["O", 0.2072, 0.5963, 0.7995], ["O", 0.1034, 0.7038, 0.8425], ["Ti", 0.8317, 0.5018, 0.9354], ["O", 0.8294, 0.2031, 0.6453], ["Ti", 0.008, 0.8434, 0.6678], ["Al", 0.5692, 0.8824, 0.7397], ["O", 0.5287, 0.0166, 0.9646], ["Ti", 0.3152, 0.5482, 0.7764], ["O", 0.6637, 0.8022, 0.9653], ["Ti", 0.7777, 0.7361, 0.7326], ["Ti", 0.2518, 0.6463, 0.7174], ["O", 0.1604, 0.8426, 0.6458], ["Ti", 0.9003, 0.0216, 0.7756], ["Ti", 0.1132, 0.9073, 0.7369], ["O", 0.51, 0.4971, 0.9627], ["O", 0.9601, 0.8984, 0.7566], ["O", 0.297, 0.812, 0.6966], ["O", 0.1123, 0.2579, 0.7095], ["O", 0.9924, 0.4944, 0.964], ["O", 0.5867, 0.0532, 0.7494], ["O", 0.4346, 0.3457, 0.6972], ["O", 0.9932, 0.9804, 0.6471], ["O", 0.5217, 0.5003, 0.6455], ["Ti", 0.0076, 0.5693, 0.8712], ["O", 0.0849, 0.1259, 0.7938], ["O", 0.5902, 0.4727, 0.8288], ["Ti", 0.5325, 0.1318, 0.7841], ["O", 0.1245, 0.2374, 0.8598], ["O", 0.8235, 0.4843, 0.8615], ["O", 0.1576, 0.8286, 0.9626], ["O", 0.5278, 0.7042, 0.9127], ["O", 0.6731, 0.3357, 0.9638], ["Ti", 0.8409, 0.3507, 0.6683], ["Ti", 0.665, 0.1518, 0.9398], ["O", 0.8194, 0.6491, 0.9633], ["O", 0.4963, 0.1179, 0.6975], ["O", 0.546, 0.1926, 0.9149], ["O", 0.7747, 0.1986, 0.8597], ["O", 0.9222, 0.5592, 0.7968], ["O", 0.1414, 0.3352, 0.9655], ["O", 0.3495, 0.1403, 0.646], ["O", 0.6613, 0.6341, 0.7014], ["O", 0.2354, 0.1059, 0.7469], ["O", 0.6682, 0.4977, 0.9199], ["Al", 0.4843, 0.5565, 0.8306], ["O", 0.6699, 0.0356, 0.9112], ["Ti", 0.3441, 0.0076, 0.6737], ["Ti", 0.6026, 0.1028, 0.8769], ["Ti", 0.9974, 0.3244, 0.7276], ["O", 0.4689, 0.958, 0.6463], ["O", 0.8649, 0.001, 0.8782], ["O", 0.3341, 0.4199, 0.805], ["O", 0.8442, 0.3459, 0.921], ["Ti", 0.2728, 0.2356, 0.7856], ["O", 0.9505, 0.7829, 0.7082], ["Ti", 0.601, 0.4689, 0.6793], ["O", 0.5615, 0.9196, 0.8613], ["O", 0.8215, 0.2312, 0.7019], ["O", 0.1575, 0.4868, 0.7478]]}, "definitions": "The barrier for holes is the channel's valence edge less the insulator's, and that for electrons is the insulator's conduction edge less the channel's. By our own rule, the glass's valence edge passes over one filled level for every 20 anions, which in oxides usually puts it 0.2 to 0.7 eV under the highest, and with nitrogen can put it further. Its conduction edge passes over up to as many empty levels that are spread over fewer than ten atoms.", "run_times": ["r²SCAN and HSE06 on the channel's crystal (8 atoms): 8 s on 16 vCPUs (Intel Xeon).", "melt, quench and vibrations of the glass with PET-MAD, 6 runs (106 atoms): 2,330 to 3,290 s each on 4 vCPUs (AMD EPYC).", "r²SCAN relaxation of the glass in the DFT code, 6 runs (106 atoms): 191 to 702 s each on 16 vCPUs (AMD EPYC, Intel Xeon).", "levels of the glass in the DFT code, once with HSE06 and twice with dielectric-dependent PBE0, 6 runs (106 atoms): 245 to 395 s each on 16 vCPUs (AMD EPYC).", "melt and quench of the insulator on the channel with PET-MAD, 10 runs (283 atoms): 729 to 1,799 s each on 16 vCPUs (AMD EPYC, Intel Xeon).", "r²SCAN relaxation of the stack in the DFT code, 10 runs (379 atoms): 219 to 431 s each on 16 vCPUs (AMD EPYC, Intel Xeon)."]}